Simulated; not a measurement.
{"formula": "BaUTeO6", "space_group": "P-31c", "property": "Bader charges", "method": {"name": "r²SCAN, with Bader's analysis of the density", "program": "our DFT code", "known_error": "In our tests on over 100 crystals, our DFT code's and VASP's mean charges of an element differed by 0.01 e in the median, and by about 0.3 e at most, in perchlorates, where our DFT code's match a calculation with all the electrons."}, "notes": ["A Bader charge is not an oxidation state: in a salt it's usually smaller, and in an alloy it also counts how the atoms share the space.", "Our own script averages the atoms' charges, and gives any maximum of the density on a bond between two like atoms of a non-metal or metalloid to those atoms.", "The values leave out spin–orbit coupling.", "The remaining notes are on the crystal's structure and ground state.", "Where empty 5f levels set the gap, that in r²SCAN can be far narrower than a hybrid functional's, and we haven't tested it against measurement.", "With spin–orbit coupling a gap in r²SCAN is usually too narrow, so it needn't be nearer the real one than the gap without."], "values": {"mean_charges_e": {"Ba": 1.7, "U": 2.92, "Te": 2.42, "O": -1.17}, "mean_basin_volumes_Å3": {"Ba": 26.7, "U": 14.9, "Te": 14.3, "O": 17.4}}, "structure": {"cell": {"a": 5.773, "c": 11.115}, "sites": [["Ba", "2b", 0, 0, 0], ["U", "2c", "1/3", "2/3", 0.25], ["Te", "2d", "2/3", "1/3", 0.25], ["O", "12i", 0.0078, 0.3796, 0.1498]], "relaxed_in": "r²SCAN", "starting_structure": "a calculated one from the Alexandria database"}, "ground_state": {"method": "r²SCAN", "program": "our DFT code", "energy_above_hull_meV_per_atom": 148, "magnetic_order": "none"}, "run_times": {"this_property": ["Our DFT code, r²SCAN single point with Bader charges (18 atoms, 150 k-points): 39 s on 4 vCPUs (Intel Xeon)."]}}